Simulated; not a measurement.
{"formula": "CsRb2Au3Sb2", "space_group": "R-3m", "property": "refractive index and optical absorption", "method": {"name": "r²SCAN+rVV10 by independent particles, moved to HSE06's gap, without excitons, local fields, phonons or spin–orbit coupling", "program": "dft", "known_error": "In our tests on 54 crystals with direct gaps over 1.2 eV, it missed the refractive index measured below the gap by 3% on average, while Abbe numbers were about a quarter too high, and absorption near the edge was often only half the measured."}, "notes": ["If p, d or f levels of Au and Sb form a band edge, spin–orbit coupling mixes them, which can brighten a weak or forbidden transition, though not one that parity forbids.", "The onsets share the error of HSE06's gap. In our tests on 150 semiconductors to which it gave 1 to 4 eV, HSE06 missed the measured gap by 0.3 eV on average, and was up to about 1 eV too narrow in ionic ones.", "Coordinates of k are in the reciprocal axes of the conventional cell.", "The remaining notes are on the crystal's structure and ground state.", "The gap in r²SCAN+rVV10 is typically 20 to 30% too narrow, by our tests."], "caution": "Some of these results are doubtful; see the notes after them.", "values": {"refractive_index_at_long_wavelengths": 2.94, "electronic_permittivity": 8.63, "refractive_index_at_589_nm": 3.92, "refractive_index_at_589_nm_by_polarisation": {"across c": 3.92, "along c": 3.93}, "birefringence_at_long_wavelengths": 0.035, "birefringence_at_589_nm": 0.011, "abbe_number": null, "onset_of_direct_absorption_at_1_per_μm_eV": 1.7, "onset_above_band_gap_eV": 0.19, "onset_of_direct_absorption_at_10_per_μm_eV": 2.24, "direct_absorption_at_589_nm_per_μm": 5.4, "efficiency_of_an_ideal_solar_cell_0.5_μm_thick_by_direct_absorption_percent": 24.2}, "structure": {"cell": {"a": 6.475, "c": 21.87}, "sites": [["Cs", "3a", 0, 0, 0], ["Rb", "6c", 0, 0, 0.4196], ["Au", "9d", 0.5, 0, 0.5], ["Sb", "6c", 0, 0, 0.2534]], "relaxed_in": "r²SCAN+rVV10", "starting_structure": "a calculated one from the Open Quantum Materials Database"}, "ground_state": {"method": "r²SCAN+rVV10", "program": "dft", "energy_above_hull_meV_per_atom": 0, "magnetic_order": "none"}, "notes_on_the_results": {"notes": ["Every transition is moved up by 0.27 eV, which makes the least direct gap 1.64 eV, as in HSE06. The band gap in HSE06 is 1.51 eV, and without phonons nothing is absorbed between the two.", "The transition across r²SCAN+rVV10's least direct gap, at the zone-boundary point k = (0, 0.5, 1), is weak: its Kane energy 2|p|²/m is 0.94 eV, as a mean over polarisations (0.92 across c and 0.98 along c). The first transition at that point whose mean Kane energy is 1 eV or more lies 0.78 eV higher.", "The polarisations' onsets lie close together: their spread, from where one reaches 1 per μm to where all do, is 0.01 eV.", "Up to 9 eV, the mean ε₂, smoothed by 0.1 eV, has a peak of 14 at 3.2 eV.", "Light of 589 nm lies above the direct gap, so the index there is the real part of a complex one, which we haven't tested and which can change fast with the wavelength. The mean index rises by 0.4875 from 656 to 486 nm, for an Abbe number of 6.0, which doesn't count, since the crystal absorbs at or near those wavelengths.", "Sunlight (AM1.5G) offers 28.7 mA/cm² above the band gap of 1.51 eV, of which a film 500 nm thick on a mirror, with no reflection at its front, absorbs 21.9 by direct transitions. With only the radiative loss of a perfect absorber with that gap, a film's efficiency would be 24.2%.", "Spin–orbit coupling, which is left out, narrows the band gap by 0.07 eV, but hardly changes the least direct one."]}, "run_times": {"this_property": ["HSE06 single point with band energies (8 atoms, 108 k-points, bands at 1 k-point): 28 s on 16 vCPUs (AMD EPYC).", "r²SCAN+rVV10 single point with independent-particle optics (8 atoms, 108 k-points, 103 bands, k·p interpolation between the k-points): 39 s on 4 vCPUs (AMD EPYC).", "r²SCAN+rVV10 single point with independent-particle optics (8 atoms, 108 k-points, 1 k-point for the optics, 14 empty bands): 21 s on 4 vCPUs (AMD EPYC).", "Together these used 11 vCPU-minutes."]}}